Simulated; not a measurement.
{"material": "amorphous SiO₂/largely crystalline HfO₂ with an oxide layer of 75% Be and 25% Ca", "family": "dipole layers between amorphous silica and largely crystalline hafnia", "design": {"dopant": "Be", "codopant": "Ca", "share": 25}, "added_cations_1e14_per_cm2": {"Be": 5.44, "Ca": 1.81}, "method": "Learned potentials made this structure. NEP89 quenched the two films, and PET-MAD relaxed them, and then, with every mass set to 25 u, melted the middle of the stack at 5000 K, held it at 3200 K for 4.5 ps, cooled it to 1400 K in 9 ps and then to 100 K, and relaxed it. r²SCAN at 500 eV (PAW, Γ point, dipole correction) then relaxed it for up to 12 steps, towards 0.12 eV/Å. Atoms tagged 0 stayed where the potentials put them, and those tagged 2 moved as one body. The undoped stacks' and crystalline oxides' values were calculated beforehand in the DFT code, with the same PAW files. A threshold shift is the vacuum step of a blank, which is the same stack with a layer of HfO₂, less this stack's.", "check_against_measurements": "This method missed its check: for six elements, differences between mean shifts were 0.32 V off, where 0.25 was allowed and predicting no change gives 0.44. That supports a large change's direction, and not its size. The other quantities are unchecked. No measured shift was compared for Be. No measured shift was compared for Ca.", "limits": "There is no silicon channel, gate metal or fixed charge, and the layer was put at the interface by hand. The potentials have no explicit long-range electrostatics. PET-MAD's energies favour large dipoles more than r²SCAN's do, so it probably exaggerates differences between layers. The slab's free faces can set its gap. The melt's height is fixed by an assumed volume for each oxide, which the added thickness mostly repeats.", "note": "This is one small glass. Its step scatters from glass to glass by 0.6 to 1.2 V, depending on the layer, so only the mean of many is a prediction. A state's shares are as the DFT code divides it among the atoms, and another division would give other shares.", "zero_of_the_shifts": "The blank only adds HfO₂ to HfO₂, which should shift nothing, yet its vacuum step lies 0.26 ± 0.05 V from that of the stack with no layer, for an unknown cause. So the zero of these shifts is unsure by about that much, and those from the blank were mostly more negative than the measured ones. This layer's mean shift is negative from the blank and positive from the stack with no layer, so the calculation doesn't show which way it moves a threshold.", "threshold_shift_of_all_cells_V": {"mean": -0.222, "standard_error": 0.069, "cells": 128, "mean_from_the_stack_with_no_layer": 0.042}, "r2SCAN": {"vacuum_step_hafnia_less_silica_eV": -0.999, "slab_gap_eV": 4.127, "highest_filled_state_shares": {"O": 0.95, "Si": 0.0, "Hf": 0.05, "Be": 0.01, "Ca": 0.0}, "lowest_empty_state_shares": {"O": 0.42, "Si": 0.01, "Hf": 0.55, "Be": 0.01, "Ca": 0.01}, "threshold_shift_V": -0.291, "largest_force_left_eV_per_angstrom": 0.106, "dopants": {"Be": {"effective_coordination_number": 3.04, "oxygen_bond_angstrom": 1.559, "share_of_its_oxygens_on_Si": 0.38, "share_of_its_oxygens_on_Hf": 0.62}, "Ca": {"effective_coordination_number": 4.48, "oxygen_bond_angstrom": 2.32, "share_of_its_oxygens_on_Si": 0.3, "share_of_its_oxygens_on_Hf": 0.8}}, "Si_O_Si_bridges": 44, "oxygens_on_one_Si": 8, "O_O_bonds": 0}, "structure_from_the_learned_potentials": {"cell_angstrom": [10.5, 10.5, 28.0], "elements": "O O O Si O Si Si Si Si O O O Si O O Si O O Si O Si O O Si O Si O Si O Si O O O O O Si O O Si O Si O O O O O O Si O O O O O O O Si O Si Si Si Si O Si O O O O O Si O O O O Hf O Hf Hf O O O O O O O O O Hf Hf O O O Hf O Hf O O O O Hf O Hf O O O Hf O Hf Hf O O O O Hf Hf Hf O Hf Hf O Hf O O O Hf Hf Hf O O O Hf O Hf O O O O O O O O Hf O O O O Be O Be O O Ca Be Ca Be O Be O Be O O", "tags": "1010011110010111110000110000100011111101010100100001000111101011010101002212212212222111212111222221221121112122122111121111221212211121211112221111111111111111", "positions_angstrom": [[3.153, 5.539, 9.804], [8.64, 5.703, 7.653], [1.25, 1.788, 9.789], [5.654, 4.928, 6.843], [6.681, 10.021, 8.952], [5.942, 0.934, 9.247], [0.416, 4.481, 12.108], [2.092, 9.138, 10.963], [1.739, 4.903, 9.324], [6.353, 4.644, 8.289], [8.553, 8.902, 7.534], [0.697, 2.881, 12.481], [1.719, 0.686, 8.634], [7.723, 0.824, 12.515], [6.803, 5.909, 11.387], [7.862, 1.995, 11.403], [4.617, 0.796, 10.196], [9.351, 2.245, 10.856], [2.967, 1.622, 6.065], [2.766, 3.223, 5.754], [8.082, 9.222, 9.032], [2.188, 3.916, 8.122], [7.667, 7.748, 9.676], [0.358, 1.763, 11.15], [8.873, 7.211, 5.506], [7.969, 4.474, 8.5], [9.904, 9.843, 5.494], [2.728, 4.519, 6.707], [9.364, 5.101, 12.256], [0.227, 0.651, 6.034], [0.451, 7.987, 6.875], [4.494, 1.259, 5.571], [7.396, 3.406, 12.107], [9.145, 9.846, 10.038], [8.475, 4.555, 9.978], [3.538, 7.077, 9.42], [3.075, 2.131, 12.052], [6.096, 8.256, 11.812], [8.563, 2.838, 6.112], [2.218, 1.578, 14.596], [8.208, 5.837, 6.082], [6.943, 1.862, 10.103], [2.876, 1.287, 7.659], [5.159, 0.847, 12.843], [8.455, 3.114, 7.725], [5.592, 3.574, 5.978], [3.056, 7.821, 10.778], [9.53, 8.482, 6.321], [0.432, 0.506, 7.65], [6.58, 5.996, 6.035], [1.726, 0.815, 5.372], [2.034, 9.85, 9.479], [4.114, 5.325, 6.969], [0.811, 6.047, 8.661], [7.326, 1.817, 5.696], [6.412, 7.278, 10.531], [3.047, 10.032, 11.925], [3.979, 0.853, 11.726], [6.88, 8.124, 13.24], [1.43, 6.865, 7.409], [6.534, 0.607, 13.62], [1.761, 5.754, 6.258], [7.94, 4.773, 11.465], [0.892, 4.412, 10.581], [8.563, 4.352, 5.426], [0.687, 8.483, 11.426], [5.712, 1.647, 7.81], [5.159, 7.164, 9.495], [5.797, 2.002, 6.239], [8.466, 7.918, 13.101], [2.737, 7.598, 8.04], [9.898, 2.016, 5.73], [8.21, 3.082, 20.814], [9.684, 10.082, 22.199], [4.456, 2.62, 15.723], [9.686, 3.082, 22.199], [1.847, 8.331, 21.096], [9.063, 9.447, 17.891], [0.48, 4.83, 22.566], [2.96, 6.581, 20.811], [6.811, 1.476, 14.933], [5.681, 6.583, 20.617], [8.539, 1.333, 22.627], [3.288, 4.832, 22.625], [8.208, 6.585, 20.815], [4.334, 8.496, 18.969], [2.846, 5.055, 16.967], [9.989, 6.835, 13.836], [0.479, 8.332, 22.569], [5.847, 4.165, 14.43], [5.68, 10.082, 20.618], [5.197, 10.226, 18.474], [6.288, 6.798, 16.771], [0.314, 6.44, 18.5], [0.433, 3.081, 20.611], [5.728, 1.331, 22.574], [2.962, 3.082, 20.81], [8.539, 8.334, 22.628], [4.434, 3.08, 22.201], [6.906, 8.186, 19.029], [7.097, 1.333, 21.103], [3.286, 1.332, 22.624], [3.342, 4.991, 15.01], [3.824, 9.879, 16.61], [7.099, 4.833, 21.101], [3.8, 7.105, 16.938], [5.29, 6.827, 18.585], [0.297, 10.252, 18.415], [0.431, 10.08, 20.612], [6.987, 4.894, 18.992], [0.431, 6.582, 20.612], [8.54, 4.834, 22.626], [5.154, 8.374, 15.798], [7.095, 8.333, 21.104], [1.849, 4.83, 21.096], [1.614, 1.31, 19.034], [2.117, 8.377, 16.233], [2.907, 1.35, 16.369], [9.688, 4.557, 18.424], [4.431, 10.081, 22.202], [1.197, 8.314, 18.704], [4.465, 4.81, 18.183], [1.705, 4.918, 18.94], [6.964, 5.378, 15.528], [1.848, 1.332, 21.095], [9.684, 6.582, 22.198], [1.342, 10.226, 16.701], [5.728, 4.831, 22.571], [8.871, 6.795, 18.052], [4.432, 6.58, 22.201], [5.683, 3.081, 20.617], [5.721, 3.114, 18.42], [8.812, 5.774, 15.001], [0.689, 7.956, 14.814], [3.286, 8.332, 22.623], [9.845, 1.567, 17.844], [0.479, 1.333, 22.566], [1.94, 3.161, 16.991], [1.086, 5.583, 13.068], [6.779, 1.347, 18.886], [0.528, 3.01, 18.478], [2.959, 10.082, 20.811], [8.208, 10.083, 20.814], [5.727, 8.332, 22.576], [6.294, 9.673, 16.902], [8.377, 5.351, 18.474], [0.348, 0.355, 11.846], [6.043, 2.77, 15.421], [6.151, 7.055, 14.254], [1.332, 6.401, 16.77], [3.152, 6.583, 13.306], [10.162, 9.64, 11.162], [7.976, 0.752, 16.932], [8.22, 8.208, 18.206], [6.511, 9.503, 14.092], [2.09, 2.1, 13.215], [4.341, 1.581, 18.125], [4.368, 3.892, 14.848], [3.455, 8.245, 14.674], [6.797, 3.552, 16.688]]}, "structure_after_r2SCAN": {"cell_angstrom": [10.5, 10.5, 28.0], "elements": "O O O Si O Si Si Si Si O O O Si O O Si O O Si O Si O O Si O Si O Si O Si O O O O O Si O O Si O Si O O O O O O Si O O O O O O O Si O Si Si Si Si O Si O O O O O Si O O O O Hf O Hf Hf O O O O O O O O O Hf Hf O O O Hf O Hf O O O O Hf O Hf O O O Hf O Hf Hf O O O O Hf Hf Hf O Hf Hf O Hf O O O Hf Hf Hf O O O Hf O Hf O O O O O O O O Hf O O O O Be O Be O O Ca Be Ca Be O Be O Be O O", "tags": "1010011110010111110000110000100011111101010100100001000111101011010101002212212212222111212111222221221121112122122111121111221212211121211112221111111111111111", "positions_angstrom": [[3.135, 5.569, 9.82], [8.64, 5.703, 7.653], [1.297, 1.803, 9.771], [5.654, 4.928, 6.843], [6.681, 10.021, 8.952], [5.976, 0.948, 9.231], [0.436, 4.564, 12.072], [2.048, 9.211, 10.994], [1.744, 4.904, 9.318], [6.353, 4.644, 8.289], [8.553, 8.902, 7.534], [0.756, 2.969, 12.495], [1.719, 0.686, 8.634], [7.776, 0.919, 12.38], [6.826, 6.002, 11.39], [7.932, 2.096, 11.291], [4.649, 0.81, 10.16], [9.442, 2.328, 10.818], [2.967, 1.622, 6.065], [2.766, 3.223, 5.754], [8.082, 9.222, 9.032], [2.188, 3.916, 8.122], [7.672, 7.726, 9.604], [0.439, 1.832, 11.153], [8.873, 7.211, 5.506], [7.969, 4.474, 8.5], [9.904, 9.843, 5.494], [2.728, 4.519, 6.707], [9.39, 5.165, 12.209], [0.227, 0.651, 6.034], [0.451, 7.987, 6.875], [4.494, 1.259, 5.571], [7.409, 3.463, 12.029], [9.129, 9.845, 10.052], [8.475, 4.603, 9.966], [3.504, 7.11, 9.446], [3.058, 2.205, 11.875], [6.19, 8.44, 11.693], [8.563, 2.838, 6.112], [2.614, 1.993, 14.537], [8.208, 5.837, 6.082], [7.007, 1.913, 10.006], [2.876, 1.287, 7.659], [5.177, 1.036, 12.769], [8.455, 3.114, 7.725], [5.592, 3.574, 5.978], [2.984, 7.865, 10.791], [9.53, 8.482, 6.321], [0.432, 0.506, 7.65], [6.58, 5.996, 6.035], [1.726, 0.815, 5.372], [1.965, 9.838, 9.484], [4.114, 5.325, 6.969], [0.811, 6.047, 8.661], [7.326, 1.817, 5.696], [6.422, 7.341, 10.503], [3.064, 10.099, 11.896], [3.991, 0.927, 11.663], [7.09, 8.432, 13.056], [1.43, 6.865, 7.409], [6.592, 0.864, 13.496], [1.761, 5.754, 6.258], [7.955, 4.855, 11.451], [0.872, 4.386, 10.539], [8.563, 4.352, 5.426], [0.653, 8.513, 11.534], [5.712, 1.647, 7.81], [5.121, 7.211, 9.54], [5.797, 2.002, 6.239], [8.673, 8.37, 12.806], [2.737, 7.598, 8.04], [9.898, 2.016, 5.73], [8.44, 3.529, 20.563], [9.914, 10.528, 21.947], [4.774, 3.173, 15.852], [9.916, 3.528, 21.947], [2.076, 8.778, 20.844], [9.313, 9.877, 17.623], [0.71, 5.276, 22.315], [3.19, 7.028, 20.56], [6.893, 1.815, 14.737], [5.911, 7.03, 20.366], [8.769, 1.779, 22.376], [3.517, 5.278, 22.374], [8.438, 7.031, 20.564], [4.593, 8.864, 18.744], [3.074, 5.465, 16.793], [10.296, 7.273, 13.448], [0.709, 8.779, 22.318], [6.116, 4.542, 14.297], [5.91, 10.528, 20.366], [5.474, 10.566, 18.266], [6.57, 7.159, 16.565], [0.538, 6.899, 18.259], [0.663, 3.527, 20.359], [5.958, 1.778, 22.323], [3.192, 3.528, 20.559], [8.769, 8.78, 22.376], [4.664, 3.527, 21.95], [7.147, 8.664, 18.781], [7.327, 1.779, 20.851], [3.516, 1.779, 22.373], [3.565, 5.371, 14.828], [4.09, 10.256, 16.456], [7.328, 5.279, 20.85], [4.058, 7.473, 16.741], [5.544, 7.178, 18.358], [0.534, 10.67, 18.179], [0.66, 10.527, 20.36], [7.203, 5.375, 18.736], [0.661, 7.029, 20.361], [8.77, 5.281, 22.375], [5.464, 8.739, 15.603], [7.325, 8.78, 20.853], [2.079, 5.276, 20.844], [1.869, 1.746, 18.737], [2.44, 8.78, 16.018], [3.127, 1.742, 16.38], [9.899, 5.013, 18.193], [4.66, 10.528, 21.95], [1.451, 8.757, 18.498], [4.681, 5.212, 18.019], [1.917, 5.369, 18.699], [7.312, 5.782, 15.324], [2.078, 1.779, 20.844], [9.914, 7.029, 21.947], [1.594, 10.614, 16.466], [5.958, 5.278, 22.32], [9.099, 7.252, 17.801], [4.661, 7.027, 21.95], [5.913, 3.527, 20.366], [5.923, 3.493, 18.111], [9.099, 6.277, 14.704], [1.126, 8.214, 14.44], [3.516, 8.778, 22.372], [10.078, 1.988, 17.615], [0.709, 1.779, 22.315], [2.128, 3.6, 16.783], [1.172, 5.744, 12.881], [7.026, 1.78, 18.633], [0.714, 3.458, 18.241], [3.188, 10.528, 20.56], [8.438, 10.529, 20.563], [5.957, 8.778, 22.325], [6.574, 10.059, 16.658], [8.601, 5.822, 18.249], [0.384, 0.395, 11.811], [6.332, 3.203, 15.271], [6.474, 7.343, 14.091], [1.587, 6.852, 16.555], [3.164, 6.942, 13.234], [10.071, 9.686, 11.237], [8.208, 1.207, 16.717], [8.437, 8.662, 17.932], [6.641, 9.767, 13.95], [2.267, 2.359, 13.161], [4.554, 1.916, 18.028], [4.648, 4.327, 14.786], [3.772, 8.632, 14.492], [7.186, 3.905, 16.485]]}, "run_times": ["melt and quench of 2 cells with the learned potential PET-MAD, 64 runs (160 atoms): 3,147 to 11,234 s each on 4 vCPUs (AMD EPYC, Intel Xeon).", "r²SCAN relaxation, 128 runs (160 atoms): 100 to 1,109 s each on 16 vCPUs (AMD EPYC, Intel Xeon).", "HSE06 single point, 4 runs (160 atoms): 388 to 697 s each on 16 vCPUs (AMD EPYC, Intel Xeon)."]}